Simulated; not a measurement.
{"formula": "Y2Co2Zn", "space_group": "C2/c", "property": "magnetocrystalline anisotropy and orbital moments", "method": {"name": "r²SCAN with spin–orbit coupling, in the projected form, by second variation, summed by tetrahedra, without the spins' canting", "program": "dft", "known_error": "On 20 ferromagnetic metals in our tests, given their measured structures and orders, it had the measured easy direction for 16 and the anisotropy constant within a factor of two for 10, but another order can reverse its sign. r²SCAN has no unique form for spins that can tilt. On 60 random magnets with small cells, in the DFT code but with smearing, older PAW data and coarser k-meshes, the spin–orbit part in its multicollinear form, which we trust less, differed from the projected form's by a median of 21%, and had the other sign for 6."}, "notes": ["The anisotropy is for 0 K, and includes the dipolar energy. We haven't tested the orbital moments against measurements.", "The remaining notes are on the crystal's structure and ground state.", "r²SCAN puts the magnetic metals Cr, Fe and Co too low in energy beside many of their compounds, so one that has been made can seem unstable, most of all where that element is among its competing phases.", "r²SCAN can give a metal moments that are too large, or that the real one lacks, and can choose the wrong order."], "values": {"anisotropy_constant_MJ_per_m3": 0.19, "anisotropy_energy_meV_per_magnetic_atom": 0.055, "easy_axis": "[0.41 0 1]", "hard_axis": "b", "direction_is_clear_of_the_k_point_error": true, "orbital_moments_μB": {"spins along [0.41 0 1]": {"Y": -0.011, "Co": 0.058}, "spins along [1 0 −0.40]": {"Y": -0.005, "Co": 0.059}}}, "structure": {"cell": {"a": 9.495, "b": 5.38, "c": 7.509, "beta": 103.94}, "sites": [["Y", "8f", 0.1461, 0.1476, 0.1453], ["Co", "8f", 0.1478, 0.3481, 0.5056], ["Zn", "4e", 0, 0.628, 0.25]], "relaxed_in": "r²SCAN", "starting_structure": "a calculated one from the Alexandria database"}, "ground_state": {"method": "r²SCAN", "program": "dft", "energy_above_hull_meV_per_atom": 86, "magnetic_order": "antiferromagnetic"}, "notes_on_the_results": {"notes": ["In the calculated order, spins are parallel out to 3.23 Å, and opposed in all of the Co–Co pairs at 4.09 Å and in all at 4.17 Å. The real crystal's pattern can be another.", "Spin–orbit coupling is added to the collinear state by second variation. In r²SCAN the spin moments within atomic spheres are Y ±0.10, Co ±1.13 μB.", "The easiest direction is [0.41 0 1]. Spins along [1 0 −0.40] cost 0.055 meV per magnetic atom more, and along b, the hardest, 0.072. The barrier between the first two is K = 0.189 MJ/m³, to within about 0.023 from the k-points and how they are summed.", "In meV per magnetic atom, the energy along [1 0 −0.40] less that along [0.41 0 1] is made of +0.076 from spin–orbit coupling in second variation with smearing, −0.013 from removing the smearing and −0.007 from the dipolar fields between the atoms (without a sample's shape). Half the change in each element's spin–orbit energy is Y +0.027, Co +0.037, Zn +0.010. That splits what two elements cause together equally between them, and would add up to the first part if second order were exact.", "Orbital moments are means over a site's atoms, projected on orthogonalised (Löwdin) atomic orbitals, in second variation, and positive where parallel to the atom's spin.", "The dipolar part is summed over the spin density of the run without spin–orbit coupling. It leaves out each atom's field on itself, taking an atom to be all the points that lie nearest to it. With touching spheres as the atoms, it would be −0.009 meV per magnetic atom, in place of −0.007.", "In its projected form, r²SCAN sees the spin density only along the direction that is being tested, so a tilt of the spins away from that direction has no exchange field. Symmetry lets the spins cant when they lie along some of these directions. The projected form leaves out the energy of that canting, which can exceed the whole anisotropy, and reverse its sign.", "The finest k-mesh has 1,568 points. The directions' energies are summed on it by tetrahedra, which have no smearing but converge more slowly with the k-mesh. The density, the spin and orbital moments and the elements' shares have a Gaussian smearing of 0.1 eV. The PAW data and the cutoff, of 561 eV, are the defaults of the DFT code.", "The remaining notes are on the crystal's structure and ground state.", "Another structure of this formula, one from Alexandria in space group Immm, lies 31 meV per atom below the crystal."]}, "run_times": {"this_property": ["r²SCAN single point (10 atoms, 196 k-points, spin-polarised): 52 s on 8 vCPUs (Intel Xeon).", "NumPy and SciPy, dipolar sum over the spin density: 6 s on 8 vCPUs (Intel Xeon).", "r²SCAN single point with force-theorem magnetic anisotropy, continued from the converged state (10 atoms, 196 k-points, 1,568-point k-mesh for the non-self-consistent bands, spin-polarised): 7.6 min on 8 vCPUs (Intel Xeon).", "Together these used 68 vCPU-minutes."]}}